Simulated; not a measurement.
{"formula": "CuH", "space_group": "P6_3mc", "property": "Seebeck coefficient against doping and temperature", "of": {"carriers": "holes"}, "method": {"name": "Boltzmann equation at a constant relaxation time, on r²SCAN's bands with spin–orbit coupling", "program": "The DFT code and BoltzTraP2 26.3.1", "known_error": "In our tests on 18 doped crystals with gaps under 1 eV in r²SCAN, it missed 76 measured coefficients by 24 μV/K in the median, and nine in ten by under 100."}, "notes": ["BoltzTraP2 interpolated the bands from 429 k-points that symmetry leaves distinct, and misses further points near the edges by about 1 meV.", "Each mass is that of one parabolic band with as many holes and the same conductivity or Seebeck coefficient. Those are of the holes alone, and count the undoped crystal's own among them.", "The values without an axis are for grains of all orientations side by side.", "While one sign of carrier conducts, the coefficient depends on how the relaxation time changes with energy, and not on its length. The second set of values has scattering in proportion to the density of states, which in doped crystals missed measurements by more, nearly always falling short, and sometimes had the wrong sign.", "Doping only moves the Fermi level in the static crystal's bands, which is crude at 10²¹ per cm³. Phonon drag and polarons are left out, and whether the crystal can be so doped or so heated isn't calculated."], "caution": "Some of these results are doubtful; see the notes after them.", "values": {"net_doping_per_cm3": [1e+18, 1e+19, 1e+20, 1e+21], "seebeck_coefficient_microvolt_per_K": {"300 K": [538, 343, 172, 62], "600 K": [637, 461, 271, 118], "900 K": [90, 470, 334, 162]}, "seebeck_coefficient_with_scattering_by_density_of_states_microvolt_per_K": {"300 K": [458, 264, 102, 30], "600 K": [534, 374, 190, 63], "900 K": [-192, 320, 249, 97]}, "seebeck_coefficient_by_axis_microvolt_per_K": {"a": {"300 K": [539, 344, 173, 61], "600 K": [653, 461, 270, 117], "900 K": [457, 513, 334, 162]}, "c": {"300 K": [538, 343, 172, 63], "600 K": [617, 461, 271, 119], "900 K": [-115, 422, 334, 163]}}, "conductivity_over_relaxation_time_1e18_per_ohm_m_s": {"300 K": [0.054, 0.54, 5.4, 52], "600 K": [0.054, 0.53, 5.3, 51], "900 K": [0.23, 0.56, 5.1, 50]}, "conductivity_over_relaxation_time_by_axis_1e18_per_ohm_m_s": {"a": {"300 K": [0.045, 0.45, 4.4, 43], "600 K": [0.044, 0.44, 4.4, 42], "900 K": [0.12, 0.45, 4.2, 41]}, "c": {"300 K": [0.073, 0.73, 7.2, 69], "600 K": [0.074, 0.71, 7.1, 69], "900 K": [0.45, 0.78, 6.9, 67]}}, "undoped_seebeck_coefficient_microvolt_per_K": {"600 K": -70, "900 K": -47}, "undoped_seebeck_coefficient_with_scattering_by_density_of_states_microvolt_per_K": {"600 K": -311, "900 K": -285}, "undoped_seebeck_coefficient_by_axis_microvolt_per_K": {"a": {"600 K": 519, "900 K": 381}, "c": {"600 K": -324, "900 K": -233}}, "undoped_conductivity_over_relaxation_time_1e18_per_ohm_m_s": {"600 K": 0.012, "900 K": 0.23}, "undoped_conductivity_over_relaxation_time_by_axis_1e18_per_ohm_m_s": {"a": {"600 K": 0.0055, "900 K": 0.11}, "c": {"600 K": 0.026, "900 K": 0.49}}, "undoped_carriers_of_each_sign_per_cm3": {"600 K": 1e+17, "900 K": 1.9e+18}, "fermi_level_below_the_valence_band_top_eV": {"300 K": [-0.09, -0.03, 0.05, 0.21], "600 K": [-0.25, -0.13, 0.0, 0.2], "900 K": [-0.36, -0.25, -0.07, 0.17]}, "conductivity_mass_in_electron_masses": {"300 K": [0.52, 0.52, 0.52, 0.55], "600 K": [0.53, 0.53, 0.53, 0.55], "900 K": [0.55, 0.55, 0.55, 0.57]}, "seebeck_mass_in_electron_masses": {"300 K": [1.4, 1.4, 1.6, 2.1], "600 K": [1.8, 1.8, 1.9, 2.2], "900 K": [2.0, 2.0, 2.1, 2.3]}, "highest_power_factor_over_relaxation_time_1e10_W_per_m_K2_s": {"300 K": 20, "600 K": 71, "900 K": 130}, "doping_at_that_power_factor_per_cm3": {"300 K": 5e+20, "600 K": 1e+21, "900 K": 1e+21}, "seebeck_coefficient_at_that_power_factor_microvolt_per_K": {"300 K": 87, "600 K": 118, "900 K": 162}, "with_a_coefficient_of_at_least_100_microvolt_per_K": {"highest_power_factor_over_relaxation_time_1e10_W_per_m_K2_s": {"300 K": 20}, "doping_at_that_power_factor_per_cm3": {"300 K": 4e+20}, "seebeck_coefficient_at_that_power_factor_microvolt_per_K": {"300 K": 101}}, "gap_of_these_bands_eV": 0.71}, "structure": {"cell": {"a": 2.83, "c": 4.539}, "sites": [["Cu", "2b", "1/3", "2/3", 0], ["H", "2b", "1/3", "2/3", 0.3802]], "relaxed_in": "r²SCAN", "starting_structure": "a measured one from the Crystallography Open Database"}, "ground_state": {"method": "r²SCAN", "program": "dft", "energy_above_hull_meV_per_atom": 116, "magnetic_order": "none"}, "notes_on_the_results": {"notes": ["The undoped crystal's own electrons and holes change the coefficient by 10 μV/K or more up to 10¹⁸ per cm³ at 600 K and up to 10¹⁹ at 900 K, and the second set's often at heavier doping and lower temperature too. Those values hang on the gap, and on giving electrons and holes the same relaxation time. r²SCAN usually makes a gap too narrow. HSE06 gives these bands a gap of 1.46 eV.", "The bands have a gap of 0.71 eV, against a gap of 0.74 eV without spin–orbit coupling.", "Within 0.3 eV of their top, the valence bands have maxima at a point near k = (0.24, 0.24, 0) (6 valleys, in one spin–orbit branch) and at a point near k = (0.24, 0.24, 0) (6 valleys, in one spin–orbit branch, 0.06 eV lower). Here k is in the reciprocal axes of the conventional cell. Valleys with a barrier of under 15 meV between them count as one. Where the coupling parts the spins, a valley that is named for a point may lie beside it.", "The undoped values hang on the gap, and the coefficient above all on the assumption that electrons and holes have the same relaxation time. At 300 K the gap is too wide for the sums to give them.", "The highest power factor is sought among the dopings of 10¹⁷ to 10²¹ per cm³ that give the coefficient the carriers' own sign, and leave the Fermi level within 0.5 eV of the gap. At 600 and 900 K it is still rising at one of those limits. At 300 K its coefficient is under 100 μV/K in size, so the carriers' own conduction of heat would leave a poor thermoelectric.", "The remaining notes are on the crystal's structure and ground state.", "Its volume ends 6% smaller than in the measured structure from which it began, which is beyond the usual error.", "Learned potentials relaxed some other structures of this formula and put them higher, and DFT didn't calculate them, so one may still be lower.", "At its size, the gap in r²SCAN is typically 20 to 40% too narrow, by our tests, and can be under half the real one."]}, "run_times": {"this_property": ["r²SCAN+SOC single point with band energies, 3 runs (4 atoms, 700 k-points): from 12 s (bands at 105 k-points) to 15 s (bands at 177 k-points) on 4 vCPUs (Intel Xeon), summing to 40 s.", "BoltzTraP2, band interpolation and Boltzmann transport (4 atoms, 8 bands, 429 irreducible k-points): 18 s on 4 vCPUs (AMD EPYC).", "BoltzTraP2, band interpolation and search for valleys (4 atoms, 8 bands, 429 irreducible k-points): 12 s on 4 vCPUs (AMD EPYC).", "Together these used 4.7 vCPU-minutes."]}}